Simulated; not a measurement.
{"series": "The resistance of the (203)[010] symmetric tilt boundary in C11b conductors", "what_changes": "the conductor, and with it any crystal structure and the boundary's lowest form, such as which element lies on its plane", "about": "These values are gathered from the members' own records, and the series may have further members that aren't given here. A pair of members is compared in the methods that have both. The methods disagree on it if two put it in opposite orders, each by more than any stated margin, and it's otherwise too close to tell if one is within that margin. Signs are counted likewise. A percentage is null where the mean size is within the margin. Agreement between methods doesn't show that they're right.", "quantities": [{"quantity": "the specific resistance at 300 K, in fΩ m²", "methods_and_checks": [{"for": ["MoSi2 (C11b)"], "about": "Landauer transmission from plane-wave DFT, in r²SCAN, PBEsol and LAK (the meta-GGA of Lebeda, Aschebrock and Kümmel), across one flat, ordered boundary that r²SCAN relaxed from potentials' proposals. The resistance leaves out the perfect crystals' ballistic one. We found no usable measurement of the resistance of a boundary or fault in such a compound. On elemental metals' clean boundaries this method missed its lab check, as in earlier studies, since real polycrystals resisted up to several times as much."}, {"for": ["WSi2 (C11b)"], "about": "Landauer transmission from plane-wave DFT, in r²SCAN, PBEsol, LAK (the meta-GGA of Lebeda, Aschebrock and Kümmel) and PBEsol+SOC (with spin–orbit coupling), across one flat, ordered boundary that r²SCAN relaxed from potentials' proposals. The resistance leaves out the perfect crystals' ballistic one. We found no usable measurement of the resistance of a boundary or fault in such a compound. On elemental metals' clean boundaries this method missed its lab check, as in earlier studies, since real polycrystals resisted up to several times as much."}], "members": [{"member": "MoSi2 (C11b)", "note": "In r²SCAN, PBEsol and LAK: a crystal has few channels. In the transmission's longer slab r²SCAN leaves a force of 0.17 eV/Å on a relaxed atom.", "r²SCAN": 15.5, "PBEsol": 14.0, "LAK": 17.5}, {"member": "WSi2 (C11b)", "note": "Few or none of the search's random starts led straight to this form, so a lower one may well exist. In r²SCAN, PBEsol, LAK and PBEsol+SOC: a crystal has few channels. In the transmission's longer slab r²SCAN leaves a force of 0.19 eV/Å on a relaxed atom.", "r²SCAN": 11.8, "PBEsol": 10.9, "LAK": 12.1, "PBEsol+SOC": 10.1}], "agreement": {"margin": 0.02, "all methods": {"on_each_member's_sign": {"agree": 2, "disagree": 0}, "on_each_pair's_order": {"agree": 1, "disagree": 0}}, "PBEsol against r²SCAN": {"on_each_member's_sign": {"agree": 2, "disagree": 0}, "on_each_pair's_order": {"agree": 1, "disagree": 0}, "mean_difference": -1.2, "mean_absolute_difference_as_percent_of_the_mean_size": 8.8, "mean_absolute_difference_in_changes_between_members_as_percent_of_their_mean_size": 16.2}, "LAK against r²SCAN": {"on_each_member's_sign": {"agree": 2, "disagree": 0}, "on_each_pair's_order": {"agree": 1, "disagree": 0}, "mean_difference": 1.15, "mean_absolute_difference_as_percent_of_the_mean_size": 8.4, "mean_absolute_difference_in_changes_between_members_as_percent_of_their_mean_size": 45.9}}}]}